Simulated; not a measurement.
{"formula": "PbSe2", "space_group": "Pa-3", "property": "point defect", "of": {"defect": "N on Se's site"}, "method": {"name": "r²SCAN+rVV10 supercell at one k-point, searched from several starting structures in PBEsol, corrected for its size, and set against HSE06's band edges", "program": "VASP 6.6.1, with our DFT code for the band edges and the permittivity, and pydefect 0.10.1 for the correction", "known_error": "Twenty-four acceptors' levels were 0.26 eV from measured ones on average, and mostly too deep; formation energies were 0.5 eV off for Schottky and Frenkel pairs, nearly all in halides, and a like calculation of neutral oxygen vacancies was 0.8 eV off."}, "notes": ["Charges from +1 to −3 were calculated, in a supercell of 48 atoms whose images lie 12.4 Å apart. There, at one mean-value k-point, away from Γ, VASP relaxed 15 defect structures with PBEsol, and then, with r²SCAN+rVV10, the best at each charge that the defect held. A relaxation stops, often at its first step in the second functional, once it is predicted to gain under 4 meV more in the first or 8 meV in the second, and that gain is counted. One that runs out of steps may have up to 50 meV left. The size correction (after Kumagai and Oba) uses a static permittivity of 24.", "Only the nearest neighbours are listed, so longer bonds may be left out.", "The remaining notes are on the crystal's structure and ground state.", "The ground state's two gaps alone don't show whether spin–orbit coupling has inverted the bands.", "Without spin–orbit coupling, the gap in r²SCAN+rVV10 of a compound of Pb, Bi or Po can be far wider than the real one, as it is in PbTe and Bi₂Te₃.", "With spin–orbit coupling a gap in r²SCAN+rVV10 is usually too narrow, unless the bands are inverted, so it needn't be nearer the real one than the gap without."], "caution": "Some of these results are doubtful; see the notes after them.", "values": {"host_band_gap_eV": 0.92, "stable_charges": [0, -1, -2, -3], "transition_levels": [{"charges": "0/-1", "above_valence_band_eV": 0.01, "below_conduction_band_eV": 0.91, "kind": "shallow acceptor"}, {"charges": "-1/-2", "above_valence_band_eV": 0.03, "below_conduction_band_eV": 0.89, "kind": "shallow acceptor"}, {"charges": "-2/-3", "above_valence_band_eV": 0.06, "below_conduction_band_eV": 0.86, "kind": "shallow acceptor"}], "formation_energy_with_fermi_level_at_valence_band_top_eV": {"0": 2.89, "-1": 2.9, "-2": 2.92, "-3": 2.98}, "formation_energy_with_fermi_level_in_mid_gap_eV": 1.6, "growth_for_these_energies": {"favours_the_defect": "most", "chemical_potentials_from_elements_at_0_K_eV": {"N": -1.03, "Se": 0.0}, "in_equilibrium_with": ["the phases into which the crystal would decompose, in its place", "N₂ gas at 1000 K and 1 bar", "elemental Se"]}}, "structure": {"cell": {"a": 7.179}, "sites": [["Pb", "4a", 0, 0, 0], ["Se", "8c", 0.4048, 0.4048, 0.4048]], "relaxed_in": "r²SCAN+rVV10", "starting_structure": "a calculated one from the Open Quantum Materials Database"}, "ground_state": {"method": "r²SCAN+rVV10", "program": "our DFT code", "energy_above_hull_meV_per_atom": 67, "magnetic_order": "none"}, "repeats": [{"of": "the study of a defect", "report": ["With r²SCAN+rVV10, our DFT code recomputed the charge states that are stable or nearly so, on VASP's structures, with its own PAW files and elemental energies. The conditions of growth, the permittivity and HSE06's shift of the band edges weren't recomputed. Our DFT code's orbitals weren't examined, so VASP's runs decide which states count, and which of them move with a band edge. VASP's values are in brackets. Counting from the valence-band top, it has (0/−1) shallow, under 0.01 eV from the valence-band top by a hydrogen-like model (shallow, under 0.01 eV from the valence-band top by a hydrogen-like model); (−1/−2) shallow, about 0.025 eV from the valence-band top by a hydrogen-like model (shallow, about 0.025 eV from the valence-band top by a hydrogen-like model); (−2/−3) shallow, about 0.055 eV from the valence-band top by a hydrogen-like model (shallow, about 0.055 eV from the valence-band top by a hydrogen-like model). The defect's formation energy in mid-gap is 1.72 eV (1.60 eV). A shallow level comes from our DFT code's own mass, but the search for a deeper state wasn't repeated.", "VASP finds no donor level, and the states that our DFT code repeated give none. A shallow level is a hydrogen-like estimate from our DFT code's own mass, and the search for a deeper state wasn't repeated."], "run_times": {"this_calculation": ["Our DFT code, r²SCAN+rVV10 single point, 3 runs (48 atoms, 1 k-point): from 32 s to 36 s (charged cell) on 4 vCPUs (AMD EPYC), summing to 1.7 min.", "pydefect, finite-size charge corrections, 2 runs: 3 s each on 4 vCPUs (AMD EPYC).", "Our DFT code, r²SCAN+rVV10 single point with band energies, 2 runs (12 atoms, 54 k-points): 12 s (bands at 4 k-points) and 20 s (bands at 26 k-points) on 4 vCPUs (AMD EPYC).", "Together these used 9.3 vCPU-minutes."]}}], "notes_on_the_results": {"notes": ["Aligned by the mean electrostatic potential, HSE06's valence-band top lies 0.11 eV below r²SCAN+rVV10's, and its conduction-band bottom 0.26 eV above r²SCAN+rVV10's, whose gap is 0.54 eV with the supercell's settings. These values leave out spin–orbit coupling, which narrows the ground state's gap by 0.44 eV. Unless it is said below, a deep level stays put while those edges move, so its depth changes by that edge's shift.", "The level (0/−1) is shallow: no deeper state of its hole was found by a search that began in PBEsol, and a hydrogen-like model with a calculated band mass of 0.27 free-electron masses binds it by under 0.01 eV. The level (−1/−2) is shallow: no deeper state of its hole was found by a search that began in PBEsol, and a hydrogen-like model with a calculated band mass of 0.27 free-electron masses binds it by roughly 0.025 eV. The level (−2/−3) is shallow: no deeper state of its hole was found by a search that began in PBEsol, and a hydrogen-like model with a calculated band mass of 0.27 free-electron masses binds it by roughly 0.055 eV.", "At a charge of −3, it has 1 Se at 1.93 Å, where Se had 1 Se at 2.37 Å, and lies 0.3 Å off the site, and one Pb atom has moved 1.1 Å towards the defect's site.", "At a charge of −1 it or the atoms near it can rearrange, but the best such structure that was found misses being stable by 0.17 eV where it comes nearest: it has 1 Se at 1.92 Å, where Se had 1 Se at 2.37 Å.", "These energies put the crystal 67 meV per atom above its competing phases of other formulas, so it is taken as level with them, which narrows the chemical potentials' range or fixes them.", "At a charge of −3 at least one starting structure didn't settle, or rearranged the whole cell, and is left out.", "N₂ is taken as no richer than at 1000 K and 1 bar, and all else is at 0 K. No growth is in equilibrium with so unstable a crystal. Its own atoms' chemical potentials are on average 0.07 eV higher than those that are used, and one element's may be many times that, which would shift the formation energies, but not the levels.", "The remaining notes are on the crystal's structure and ground state.", "Another structure of this formula, one from the Materials Project in space group I4/mcm, lies 37 meV per atom below the crystal."]}, "run_times": {"this_property": ["Our DFT code, r²SCAN single point, 2 runs (12 atoms): 8 s (32 k-points) and 10 s (108 k-points) on 4 vCPUs (AMD EPYC).", "Our DFT code, r²SCAN single point with band energies, 3 runs (12 atoms, 54 k-points): from 10 s (bands at 7 k-points) to 17 s (bands at 36 k-points) on 4 vCPUs (AMD EPYC), summing to 40 s.", "Our DFT code, HSE06 single point with band energies (12 atoms, 54 k-points, bands at 2 k-points): 82 s on 16 vCPUs (AMD EPYC).", "Our DFT code, r²SCAN single point with band energies (12 atoms, 54 k-points, bands at 4 k-points): 8 s on 4 vCPUs (AMD EPYC).", "Our DFT code, r²SCAN DFPT Γ-point phonons, permittivity and Born charges with their ground state (12 atoms, 54 k-points, 6×6×6 k-mesh for the density and further k-points of its own for the field's response): 64 s on 16 vCPUs (AMD EPYC).", "pydefect, finite-size charge corrections, 15 runs: 1 to 3 s each on 4 vCPUs, summing to 34 s.", "Its runs, timed or not, include those on the perfect crystal, and any on an element, but not those behind its hull of competing phases."]}}